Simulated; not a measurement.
{"formula": "TbN", "space_group": "Fm-3m", "property": "relaxed structure and ground state", "method": {"name": "B3LYP", "program": "our DFT code", "in_general": "The crystal is relaxed with density functional theory in our DFT code, a plane-wave PAW code, using B3LYP, a hybrid functional that was fitted to molecules, with a fifth of exact exchange, with spin. DFT starts from a learned potential's guess (PET-MAD or PET-OMat) where that lies near the starting structure, and from the starting structure too where the guess goes far. A few collinear magnetic orders are tried wherever a moment survives, and the relaxation keeps the starting symmetry unless such an order lowers it. All this is at 0 K, for perfectly ordered crystals, without zero-point energy, spin–orbit coupling, a Hubbard U or long-range dispersion forces. Here r²SCAN relaxes each crystal first and searches its magnetic orders. B3LYP then relaxes it again on a coarser k-mesh, and its energy is corrected to the usual mesh by the change that r²SCAN shows between the two. In HSE06, where we tested it, that leaves an error of about 2 meV per atom in an insulator, and up to 20 in a metal. Where both functionals give a crystal no moments and a gap of over 0.15 eV, and r²SCAN shows that the coarser mesh displaces its structure, that is corrected in the same way.", "caveats": ["Holding 4f in the core can leave false steps in formation energy against La and Lu, which keep it in the valence. We haven't measured them in B3LYP. A frozen 4f shell overstates the lanthanides' contraction. In our r²SCAN tests against measured cells, insulators' volumes were typically 2% too large with Pr or Nd and 1 to 2% too small with Dy to Tm, against 0.5% too large with Y, La or Lu.", "Our PAW files hold the 4f electrons of Tb in the core, as those of a trivalent ion, so its 4f moments and levels are left out unless a method treats that shell by name."]}, "notes": ["Tb is calculated as trivalent, with its 4f electrons held in the core, so their moment and levels are left out. Its PAW file is pslibrary's, regenerated by Quantum ESPRESSO 7.5's atomic code with an added f projector that was set by agreement with VASP.", "Holding 4f in the core can leave false steps in formation energy against La and Lu, which keep it in the valence. We haven't measured them in B3LYP. A frozen 4f shell overstates the lanthanides' contraction. In our r²SCAN tests against measured cells, insulators' volumes were typically 2% too large with Pr or Nd and 1 to 2% too small with Dy to Tm, against 0.5% too large with Y, La or Lu."], "structure": {"cell": {"a": 4.969}, "sites": [["Tb", "4a", 0, 0, 0], ["N", "4b", 0.5, 0.5, 0.5]], "relaxed_in": "B3LYP", "starting_structure": "a measured one from the Crystallography Open Database", "before_relaxation": {"space_group": "Fm-3m", "cell": {"a": 4.933}, "sites": [["Tb", "4a", 0, 0, 0], ["N", "4b", 0.5, 0.5, 0.5]]}}, "values": {"volume_Å3_per_atom": 15.34, "density_g_per_cm3": 9.36, "formation_energy_eV_per_atom": -1.791, "band_gap_eV": 1.31, "least_direct_gap_eV": 1.68, "magnetic_order_without_4f_moments": "none"}, "measured": ["Measured at an unlisted temperature: a = 4.933 Å (Wyckoff, Crystal Structures, volume 1, 1963; COD 9008735). The relaxed volume is 2.2% larger."], "notes_on_the_results": {"notes": ["Relaxed TbN: space group Fm-3m, 2 atoms in the primitive cell, 15.34 Å³ per atom, 9.36 g/cm³", "Neighbours: Tb has 6 N at 2.48 Å and 12 Tb at 3.51 Å [TbN₆ octahedron]. N has 6 Tb at 2.48 Å.", "Formation energy: −1.791 eV per atom, from hcp Tb (space group P6_3/mmc, with weak ferromagnetic 5d moments in B3LYP) and N₂ molecules.", "Magnetism: no moments. Tb's 4f moment is left out, since its 4f electrons are held in the core.", "r²SCAN had relaxed the crystal to 14.94 Å³ per atom.", "Band gap (B3LYP): 1.31 eV, indirect, from Γ to X. The least direct gap is 1.68 eV, at X. On this structure r²SCAN's gap is 0.37 eV, and its least direct gap is 0.71 eV."]}, "run_times": {"this_calculation": ["Our DFT code, r²SCAN single point, 7 runs (2 atoms): from 3 s (14×14×14 k-mesh) to 8 s (12×12×12 k-mesh) on 4 vCPUs, summing to 35 s.", "Our DFT code, r²SCAN relaxation (2 atoms, 9×9×9 k-mesh, 5 steps): 6 s on 4 vCPUs (AMD EPYC).", "Our DFT code, B3LYP relaxation (2 atoms, 7×7×7 k-mesh, 5 steps): 27 s on 16 vCPUs (Intel Xeon).", "Our DFT code, r²SCAN single point with band energies, 2 runs (2 atoms, 9×9×9 k-mesh): 5 s (bands at 13 k-points) and 9 s (bands at 132 k-points) on 4 vCPUs.", "Our DFT code, B3LYP single point (2 atoms, 8×8×8 k-mesh): 6 s on 16 vCPUs (Intel Xeon).", "Our DFT code, B3LYP single point with band energies (2 atoms, 8×8×8 k-mesh, bands at 1 k-point): 9 s on 16 vCPUs (Intel Xeon).", "Together these used 15 vCPU-minutes."]}}